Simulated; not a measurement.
{"formula": "La2Ag5Al5", "space_group": "Pmmm", "property": "orbital make-up of the electronic states", "method": {"name": "r²SCAN, with Löwdin's projections of the states", "program": "our DFT code", "known_error": "In our tests on 61 crystals, our DFT code and VASP agreed within 0.05 eV on a centre and 1 point on a share nine times in ten, but another choice of orbitals often changes a share by 10 to 60% of itself, and typically moves a centre by 0.1 eV, or by 0.3 for an early metal's d and 0.7 for a metal's p."}, "notes": ["Our DFT code projects the states on free atoms' orbitals, made orthogonal by Löwdin's method, and our own script averages over energy, so counts and shares are approximate.", "A shell's centre is the mean energy of the middle 80% of its filled states, over all its element's atoms, and its marks are the means around their 10% and 90% points. Its count includes its share of the bonds, so a formally empty shell has one too.", "Energies are from the Fermi level, and states are counted down to −12 eV, or −17 for La 5d and Al 3p. A shell may have gaps between its marks, so its centre is a mean and needn't be a level. Weight in a distant band can pull a mark far out, and the centre too.", "Densities of states are of both spins, and are converged to about 5%, except beside narrow peaks and in dips. Those at the Fermi level are averaged over about 0.1 eV, so beside a steep edge they take in its tail.", "The rest of the states lies in shells that aren't named, such as most elements' outer s, or in no orbital, as between the atoms. Most metals' empty p shells aren't projected on, so their neighbours' counts and shares take in part of that weight.", "The d shell of La is wide enough to take in part of the neighbours' states, so its weight in the filled states and at the Fermi level can be too high.", "The f shell of La is empty in the free atom, so its count is mixed in from other states, and its weight in the filled states and at the Fermi level depends much on the projection."], "values": {"filled_shells": {"La 5d": {"electrons_per_atom": 2.3, "centre_eV": -2.23, "lower_mark_eV": -6.4, "upper_mark_eV": -0.3}, "La 4f": {"electrons_per_atom": 0.1, "centre_eV": -1.94, "lower_mark_eV": -5.9, "upper_mark_eV": -0.2}, "Ag 4d": {"electrons_per_atom": 9.7, "centre_eV": -5.61, "lower_mark_eV": -6.5, "upper_mark_eV": -4.4}, "Al 3p": {"electrons_per_atom": 2.4, "centre_eV": -3.06, "lower_mark_eV": -7.0, "upper_mark_eV": -0.6}}, "states_at_the_fermi_level_per_eV_per_atom": 0.32, "mean_states_per_eV_per_atom_in_ranges_from_the_fermi_level": {"−1.5 to 0 eV": 0.44, "−0.3 to 0 eV": 0.34, "0 to 0.3 eV": 0.29, "0 to 1.5 eV": 0.35}, "shares_at_the_fermi_level_percent": {"Al 3p": 38, "La 5d": 33, "Ag 4d": 6, "La 4f": 4, "the rest": 19}, "states_at_the_fermi_level_per_eV_per_atom_of_its_element": {"La 5d": 0.63, "La 4f": 0.079, "Ag 4d": 0.044, "Al 3p": 0.29}}, "structure": {"cell": {"a": 4.431, "b": 5.544, "c": 9.767}, "sites": [["La", "1a", 0, 0, 0], ["La", "1g", 0, 0.5, 0.5], ["Ag", "1d", 0.5, 0, 0.5], ["Ag", "2q", 0, 0, 0.3217], ["Ag", "2r", 0, 0.5, 0.1667], ["Al", "1f", 0.5, 0.5, 0], ["Al", "4v", 0.5, 0.2518, 0.2543]], "relaxed_in": "r²SCAN", "starting_structure": "a calculated one from the Alexandria database"}, "ground_state": {"method": "r²SCAN", "program": "our DFT code", "energy_above_hull_meV_per_atom": 0, "magnetic_order": "none"}, "notes_on_the_results": {"notes": ["Within 1.5 eV of the Fermi level the density of states, per eV and atom and averaged over about 0.1 eV, is highest (0.60) at the upper end of that range. Within 1.5 eV of the Fermi level it is lowest (0.25) at +0.30 eV."]}, "run_times": {"this_property": ["Our DFT code, r²SCAN single point with density of states (12 atoms, 224 k-points, 1,260-point k-mesh for the density of states): 32 s on 16 vCPUs (AMD EPYC)."]}}